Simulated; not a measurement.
{"material": "amorphous Ca₅₉Zr₂₀Mg₁₆P₅", "nominal_atomic_percent": {"Ca": 59.0, "Mg": 16.0, "P": 5.0, "Zr": 20.0}, "how_its_cells_were_made": "The learned potential PET-MAD-S 1.6 cooled 6 melts of about 100 atoms (starting temperature 1700 to 2100 K) at 19 to 23 K/ps, with its pressure corrected to DFT's, to 45% of their starting temperature, and then to 300 K in a few ps. VASP, in r²SCAN at one k-point, without spin, then relaxed each glass's atoms and volume at 0 K. So fast a quench leaves more disorder than a real glass has, and the composition may really crystallise or unmix.", "caution": "Some of these results are doubtful; see the notes after them.", "cell": "Number 2 of 6. One cell's values scatter about the glass's.", "atoms_in_the_cell": {"Ca": 60, "Mg": 16, "P": 6, "Zr": 20}, "structure": {"method": "A learned potential's quench, relaxed in r²SCAN by VASP.", "cubic_cell_side_angstrom": 15.153, "positions_angstrom": {"Ca": [[0.43, 0.58, 6.5], [3.83, 13.43, 14.84], [9.38, 13.49, 11.79], [2.06, 4.37, 1.61], [0.43, 7.11, 14.31], [10.68, 11.5, 3.17], [5.73, 2.69, 1.43], [2.45, 11.89, 3.29], [14.09, 13.62, 3.17], [11.26, 1.29, 14.19], [4.41, 2.62, 4.94], [13.45, 6.05, 10.9], [5.01, 3.19, 11.3], [4.52, 1.14, 8.26], [11.4, 5.55, 5.31], [14.33, 6.89, 6.69], [1.83, 5.11, 11.51], [0.34, 11.06, 0.11], [11.23, 9.35, 5.96], [2.54, 6.24, 5.1], [2.76, 8.79, 11.63], [12.29, 9.12, 0.24], [4.5, 5.75, 14.05], [6.32, 8.87, 12.31], [12.89, 12.69, 11.54], [15.14, 3.69, 4.82], [4.13, 9.53, 15.14], [2.99, 1.88, 13.97], [2.53, 4.53, 8.12], [13.54, 1.88, 1.95], [6.43, 4.17, 8.09], [13.39, 5.75, 2.03], [9.99, 4.19, 8.29], [11.29, 5.75, 13.9], [15.11, 14.77, 14.31], [8.37, 5.64, 11.34], [11.8, 12.89, 15.14], [10.34, 9.41, 11.97], [11.5, 0.32, 8.85], [10.93, 7.59, 8.88], [8.38, 10.73, 0.08], [13.78, 3.43, 8.53], [9.93, 7.76, 2.83], [7.86, 14.56, 0.45], [14.2, 9.42, 11.82], [1.65, 12.38, 11.84], [13.68, 10.22, 8.37], [1.26, 1.32, 10.5], [11.6, 1.8, 5.33], [7.88, 4.44, 4.85], [1.7, 8.15, 2.4], [8.05, 3.15, 13.86], [14.04, 9.85, 3.76], [2.03, 0.64, 2.58], [8.26, 1.55, 10.48], [7.93, 6.8, 0.01], [5.52, 6.68, 2.8], [12.38, 13.01, 6.31], [10.06, 3.55, 1.97], [14.45, 3.4, 13.67]], "Mg": [[10.61, 14.95, 2.54], [6.24, 13.98, 9.8], [0.9, 7.63, 9.28], [1.36, 9.39, 6.06], [6.18, 0.44, 13.02], [7.88, 1.14, 3.81], [14.65, 13.56, 8.98], [3.3, 14.29, 5.55], [2.54, 13.72, 8.69], [5.68, 11.75, 1.81], [3.91, 14.7, 11.41], [4.85, 6.41, 10.15], [5.22, 14.62, 3.02], [5.5, 6.69, 6.31], [13.35, 0.89, 11.53], [11.26, 3.29, 11.3]], "P": [[6.32, 12.27, 7.65], [8.13, 11.0, 12.38], [5.69, 9.01, 9.6], [4.1, 11.01, 12.64], [8.98, 9.48, 7.84], [12.29, 3.67, 0.27]], "Zr": [[10.53, 11.46, 8.7], [3.59, 8.55, 7.99], [8.56, 11.5, 6.17], [7.51, 7.45, 8.65], [8.73, 13.73, 8.31], [8.31, 7.85, 5.83], [7.69, 10.96, 9.71], [6.52, 14.47, 6.08], [0.71, 12.36, 6.36], [1.56, 10.86, 8.82], [6.26, 9.68, 7.04], [3.6, 11.45, 6.88], [9.48, 14.34, 5.49], [6.11, 12.51, 12.42], [7.89, 13.02, 3.53], [4.26, 9.21, 4.88], [5.63, 11.92, 4.88], [4.56, 11.31, 9.85], [7.26, 9.84, 3.79], [8.39, 1.36, 7.07]]}}, "density": {"method": "The volume that VASP's r²SCAN gave after the learned potential's quench.", "known_error": "Against 31 measured amorphous metals it was 3% high on average, and its root-mean-square error in a change was 9%.", "g_per_cm3": 2.29}, "resistivity": {"method": "Calculated by the Kubo–Greenwood formula, in r²SCAN without spin, by our plane-wave PAW DFT code, at 500 eV on a shifted 3×3×3 mesh. The formula's delta function is broadened to a half-width of 0.1 eV at 1/e of its height. The conductivity is averaged over the axes. The structure is VASP's relaxed one, with no thermal motion, so the temperature enters only by the Fermi function. Spin–orbit coupling, localisation beyond the cell, and a real sample's impurities, voids and surfaces are left out.", "known_error": "It narrowly missed our bar on 93 measured amorphous metals with under 40% of Mn, Fe and Co. It was about 10% low on average, and the root-mean-square error of the logarithm was 26% (32% among films), against 53% for one constant. By a split made afterwards, the 71 that are based on transition metals give 21% against 28%, with 83% of clearly different pairs in the right order, where our bar is 85%. All ten that measure over 300 µΩ cm came out at 0.4 to 0.7 of that. Only one of the 93 held nitrogen, and none was a boride or phosphide of an early transition metal.", "at_300_k_microohm_cm": 142.0, "at_other_broadenings_microohm_cm": {"0.05 eV": 141.0, "0.2 eV": 143.0, "0.4 eV": 163.0}, "notes_on_the_results": {"cautions": ["Among the checked alloys that were calculated at 100 to 200 µΩ cm, one constant did as well as this method (22%), so a small difference from another such alloy may not be real."]}}, "density_of_states": {"method": "Our sums over the same levels, in r²SCAN without spin, by our plane-wave PAW DFT code, each broadened by exp(−x²/s²) with s = 0.15 eV, and counting both spins.", "known_error": "It wasn't checked against measurements. A measured Sommerfeld coefficient is larger than the bare one, by the electrons' coupling to vibrations and spins.", "at_the_fermi_level_per_ev_and_atom": 1.0}, "notes_on_the_results": {"caution": ["Some or all of this alloy's cells have partly unmixed, into domains about as wide as a cell. So the values can depend on the cell's size, and needn't be a uniform glass's."]}, "run_times": ["r²SCAN ground state and Kubo–Greenwood sums in our DFT code (102 atoms): 552 s on 16 vCPUs (AMD EPYC)."]}